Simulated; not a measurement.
{"formula": "CaLaNiO4", "space_group": "I4mm", "property": "magnetic moments under pressure", "method": {"name": "r²SCAN+U (U = 2.4 eV on Ni), from cells of slightly less and more volume with the shape and atoms relaxed, at 0 K", "program": "dft", "known_error": "In our tests of r²SCAN on three strongly magnetic metals, the net moment's fall with pressure was within 12% of the measured one in two of them, but three times too small in YFe₂, and in 29 crystals whose d ln m/d ln V was 1 or more, another meta-GGA found no magnetic order in half, and typically differed by a factor of two in the rest."}, "notes": ["The remaining notes are on the crystal's structure and ground state.", "r²SCAN+U can choose the wrong magnetic order, or give one to a crystal that really has none."], "caution": "The crystal's structure or ground state is in some doubt; see the notes after the results.", "structure": {"cell": {"a": 3.784, "c": 12.099}, "sites": [["Ca", "2a", 0, 0, 0], ["La", "2a", 0, 0, 0.2792], ["Ni", "2a", 0, 0, 0.6318], ["O", "2a", 0, 0, 0.469], ["O", "2a", 0, 0, 0.8058], ["O", "4b", 0, 0.5, 0.1365]], "relaxed_in": "r²SCAN+U (U = 2.4 eV on Ni)", "starting_structure": "a calculated one from the Alexandria database"}, "values": {"log_moment_slope_with_log_volume": 1.39, "hydrostatic_bulk_modulus_GPa": 154}, "ground_state": {"method": "r²SCAN+U", "program": "dft", "energy_above_hull_meV_per_atom": 38, "magnetic_order": "ferromagnetic", "kind_of_order_is_decided_in_this_method": false}, "notes_on_the_results": {"notes": ["With 2% less and more volume (steps of 0.02 in ln V), and the shape and atoms relaxed, in the same magnetic order, the pressure changes by +3.23 and −2.94 GPa, which is a bulk modulus of 154 GPa. Each 1% of volume changes a by 0.37% and c by 0.27%.", "The integral of the spin density's size, which is 0.21 μB per atom, changes by −2.72% when squeezed and by +2.84% when stretched, so d ln m/d ln V is 1.39. The net moment doesn't change.", "The remaining notes are on the crystal's structure and ground state.", "The magnetic order is undecided, since the lowest states are too close to rank with confidence.", "The Ni ions lie on a symmetry axis and, by a rough count from the net moment, may have their d level partly filled, and no run started from a Jahn–Teller distortion that alternates from ion to ion. So r²SCAN+U could have missed a gap that needs such a distortion, or an order of the orbitals or charges.", "The crystal comes out as a metal with its U, which suits insulators: a U favours moments, and an order of charges or orbitals that would open a gap can be missed."]}, "run_times": {"this_property": ["r²SCAN+U relaxation in a fixed cell, 7 runs (7 atoms, 972 k-points, spin-polarised): from 12 s (4 steps) to 27 s (5 steps) on 16 vCPUs, summing to 1.9 min."]}}